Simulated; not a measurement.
{"film": "amorphous InGaZnO₄ of low density (5.24 g/cm³)", "defect": "one H in an oxygen vacancy", "method": "Plane-wave PAW DFT in VASP 6.6.1, with the potentials In_d, Ga_d_GW, Zn, O and H, at 450 eV, in a periodic amorphous cell of about 72 metal atoms, made self-consistent at the one k-point (¼, ¼, ¼). Each run begins with a rough one in PBEsol, which in a charged cell gives a BRMIX warning, as it starts from neutral atoms. Every run is a single point at a structure that r²SCAN relaxed in our DFT code, in a cell that a learned potential had quenched. A defect's structure is a minimum from a search about one site. It needn't be the lowest there, nor its charge the stable one. The cell has one defect for about 100 O, and a uniform background cancels any charge. Its O are matched to the perfect film's by the least movement, which also names any vacant site, and a distance from the defect is from the nearest of that site and its H. r²SCAN and LAK are meta-GGAs, and HSE06 is a screened hybrid. A quadrupole coupling, as NMR sees it, is C_Q = eQV_zz/h, where V_zz is the largest principal value in size of the electric field gradient at the nucleus, with the atoms at rest and no spin. η is that tensor's asymmetry, from 0 to 1, and near 1 the sign of C_Q means little. Q is 2.85783 for ²H, −25.58 for ¹⁷O, 772 for ¹¹⁵In, 107 for ⁷¹Ga and 122 for ⁶⁷Zn, in mb (Pyykkö, Mol. Phys. 116, 1328, 2018), the last good to 8%. The cores are frozen, so their polarisation is left out. The atoms described are any H, any hydroxyl's O, the nearest metal to any H on metal and, where electrons are trapped, the nearby metal or pair of metals whose spheres gain most s electrons in r²SCAN. Beside an H, those must also match the metals that hold the electrons in our DFT code. If that leaves no O or no metal, the most changed one is added, which is that within 4 Å whose 1s level the defect moves most, up or down. In, Ga and Zn count as bonded to O within 2.65, 2.35 and 2.5 Å, and to H within 2.45, 2.2 and 2.25, and H to O within 1.3.", "film's_making": "The film is modelled by 8 cubic, periodic and stoichiometric cells of 168 atoms, with no surface and no hydrogen of their own. A learned potential cooled each from a melt, at 10 K/ps from 1,900 to 700 K, in a swollen box that it then released, which left it less dense, with wider voids. r²SCAN relaxed the cells to zero pressure, though a cube keeps a shear stress of about 1 GPa, and aged them: it put a vacancy (neutral, and +2) or a proton at each O, or a hydride beside each metal atom, relaxed, undid that and relaxed again, and kept any form that was over 0.04 eV lower with no O–O or metal–metal bond. A wider search can still find lower ones. A sputtered or ALD film isn't made so, and its structure may differ.", "known_errors": "Against PySCF's r²SCAN with all electrons in 11 small molecules, the gradients at In, Ga and Zn were on average 10 to 12% too small with the usual potentials, and 2 to 4% with semicore ones, which free the next s and p shells. With either they were about 4% too small at O, and 3% too large at H. In four cells of amorphous InGaZnO₄, semicore potentials raised In's by 10%, Ga's by 9% and Zn's by 4%. No value here is corrected for that. In five defects' cells with the usual potentials, a cutoff of 600 eV or four k-points moved an element's in r²SCAN by under 1% on average. No larger cell was tried, and no second code has repeated a film.", "lab_check": "Against seven measured couplings of Zn, Ga and O in crystalline oxides and hydroxides, r²SCAN's median miss was 20%, which misses our bar of 15%, LAK's 20% and HSE06's 18%. r²SCAN's were 20 to 26% too small at three Ga, 43% at the one Zn, and up to 17% too large at three O. With semicore potentials, which we tried afterwards, its median miss was 18%. We found none at In or H, or in a film.", "series": "Quadrupole couplings: single H atoms in oxygen vacancies in amorphous InGaZnO₄ of low density (5.24 g/cm³)", "cell": {"name": "cell 2, site 87, from a later search", "atoms_with_no_defect": "In24 Ga24 Zn24 O96", "side_Å": 13.11, "film's_density_g/cm³": 5.24}, "charge": "−1", "hydrogen_is": "H on metal", "metals_about_the_vacant_site_in_the_perfect_film": "In2Zn", "atoms_within_4_Å_of_the_defect_or_described_below,_by_their_numbers_in_this_cell,_xyz_in_Å": "the vacant site: -1.12 0.31 1.00; H 167: 0.00 0.00 0.00; In 0: -0.59 1.76 0.94; Zn 63: -1.18 -0.81 -0.82; In 1: -2.68 0.02 1.79; O 102: -2.53 -1.72 0.30; O 140: 0.89 0.74 -2.39; Ga 24: 1.87 1.73 -1.07; O 81: -2.30 0.70 -1.59; O 164: 1.98 1.93 0.80; O 101: 0.79 0.12 3.27; O 122: 0.09 2.85 -0.85; O 136: 1.79 -2.40 -0.29; O 88: -0.66 -1.94 -2.33; O 124: -2.31 3.15 0.40; O 132: -1.71 -0.11 4.09; O 127: -0.10 2.84 2.69; Ga 28: -0.21 -1.34 3.75; O 104: -0.34 -2.60 2.45; In 14: -0.85 1.96 -2.58; O 92: 3.36 0.45 -0.67; Zn 64: -0.40 1.40 4.26; Ga 37: 3.19 -1.37 -0.71; Zn 51: -1.68 -3.24 1.17; Ga 39: 1.16 -3.20 1.34; O 158: -3.60 -1.53 2.97; O 77: -4.33 1.53 2.31; Zn 50: -3.52 2.17 -1.09; Zn 57: 0.05 -0.77 -3.70; In 13: 0.56 -3.53 -1.68", "about_this_form": ["In r²SCAN this form's highest filled level lies over the conduction edge or within 0.3 eV of it, so in a larger cell the band may take its electrons.", "Its H is bonded as at charge +1, and metals nearby trap the two further electrons. Except in Ga-rich films with no In, such forms nearly always lie over their site's form at +1 in HSE06, even with the Fermi level at the conduction edge."], "nuclei": [{"nucleus": "²H of atom 167", "is": "an H on metal", "neighbours_(and_how_many_O_each_metal_has)": "Zn at 1.65 Å (3 O), In at 2.08 Å (4 O); nearest O at 2.65 and 2.88 Å", "C_Q_MHz": {"r²SCAN": 0.049, "LAK": 0.05, "HSE06": 0.05}, "η": {"r²SCAN": 0.32, "LAK": 0.32, "HSE06": 0.33}}, {"nucleus": "¹⁷O of atom 77", "is": "the most changed O within 4 Å", "neighbours_(and_how_many_O_each_metal_has)": "Zn at 1.95 Å (4 O), Zn at 1.95 Å (4 O), In at 2.14 Å (6 O), In at 2.29 Å (4 O)", "from_the_defect_Å": 3.68, "in_the_perfect_film": "Zn at 1.98 Å (4 O), Zn at 1.99 Å (4 O), In at 2.17 Å (6 O), In at 2.19 Å (5 O)", "moved_from_there_Å": 0.13, "in_the_perfect_film_in_r²SCAN": {"C_Q_MHz": -2.09, "η": 0.5}, "C_Q_MHz": {"r²SCAN": -1.85, "LAK": -1.8, "HSE06": -1.9}, "η": {"r²SCAN": 0.53, "LAK": 0.51, "HSE06": 0.6}}, {"nucleus": "⁶⁷Zn of atom 63", "is": "the nearest metal to an H on metal", "neighbours": "O at 1.96, 1.98 and 2.03 Å; H at 1.65 Å; nearest metal In at 3.13 Å", "from_the_defect_Å": 1.65, "in_the_perfect_film": "O at 2.00, 2.00, 2.07, 2.11 and 2.18 Å; nearest metal Zn at 2.95 Å", "moved_from_there_Å": 0.17, "in_the_perfect_film_in_r²SCAN": {"C_Q_MHz": -20.2, "η": 0.94}, "C_Q_MHz": {"r²SCAN": 13.3, "LAK": 13.7, "HSE06": 13.8}, "η": {"r²SCAN": 0.55, "LAK": 0.55, "HSE06": 0.56}}, {"nucleus": "¹¹⁵In of atom 1", "is": "a metal with a share of the trapped electrons", "neighbours": "O at 2.16, 2.29, 2.30 and 2.50 Å; nearest metal In at 2.84 Å", "from_the_defect_Å": 1.77, "in_the_perfect_film": "O at 2.05, 2.13, 2.16, 2.19 and 2.30 Å; nearest metal Zn at 2.99 Å", "moved_from_there_Å": 0.56, "s_electrons_gained_in_r²SCAN": 0.24, "in_the_perfect_film_in_r²SCAN": {"C_Q_MHz": 254, "η": 0.73}, "C_Q_MHz": {"r²SCAN": -377, "LAK": -391, "HSE06": -396}, "η": {"r²SCAN": 0.7, "LAK": 0.67, "HSE06": 0.69}}, {"nucleus": "¹¹⁵In of atom 0", "is": "a metal with a share of the trapped electrons", "neighbours": "O at 2.11, 2.21, 2.27 and 2.59 Å; H at 2.08 Å; nearest metal In at 2.84 Å", "from_the_defect_Å": 1.55, "in_the_perfect_film": "O at 2.04, 2.08, 2.13, 2.19 and 2.28 Å; nearest metal Ga at 3.04 Å", "moved_from_there_Å": 0.48, "s_electrons_gained_in_r²SCAN": 0.06, "in_the_perfect_film_in_r²SCAN": {"C_Q_MHz": 152, "η": 0.72}, "C_Q_MHz": {"r²SCAN": 204, "LAK": 208, "HSE06": 215}, "η": {"r²SCAN": 0.16, "LAK": 0.26, "HSE06": 0.19}}], "other_atoms_within_4_Å": {"columns": "the atom (and its neighbours), its distance from the defect in Å, C_Q in MHz in the perfect film in r²SCAN, the same here in r²SCAN, LAK and HSE06, and η here in r²SCAN", "rows": ["O 102 (In2Zn2) 2.57 2.24 -2.27 -2.09 -2.36 0.85", "O 140 (InGa2Zn, was InGaZn2) 2.65 -3.64 -2.71 -2.58 -2.79 0.43", "Ga 24 (5 O, was 4 O) 2.76 19.9 -21.9 -22.1 -22.9 0.47", "O 81 (In2Zn2) 2.87 -1.87 -1.27 -1.24 -1.18 0.66", "O 164 (InGa2Zn) 2.88 4.67 4.06 3.71 4.25 0.67", "O 101 (Ga2Zn) 2.97 4.34 -3.40 -3.20 -3.55 0.91", "O 122 (In3Ga, was In3) 2.98 1.96 1.74 1.55 1.87 0.60", "O 136 (InGa2) 3.01 4.28 4.68 4.25 4.91 0.81", "O 88 (InGaZn2) 3.11 1.70 1.68 1.56 1.72 0.57", "O 124 (In3Zn) 3.14 2.23 2.42 2.21 2.57 0.76", "O 132 (InGa2Zn, was Ga2Zn) 3.17 4.46 3.75 3.62 3.85 0.61", "O 127 (In2Zn2) 3.21 -3.46 -3.84 -3.56 -4.11 0.35", "Ga 28 (4 O) 3.33 20.5 25.7 25.8 26.7 0.32", "O 104 (Ga2Zn) 3.34 5.00 4.93 4.55 5.14 0.80", "In 14 (6 O) 3.35 57 -115 -114 -122 0.12", "O 92 (Ga3) 3.45 4.10 3.67 -3.45 3.82 0.97", "Zn 64 (5 O, was 4 O) 3.52 26.1 -23.8 -24.2 -24.5 0.88", "Ga 37 (4 O) 3.54 -19.8 -21.3 -21.3 -22.3 0.77", "Zn 51 (4 O) 3.59 25.6 24.0 24.7 24.4 0.24", "Ga 39 (5 O) 3.66 13.7 13.8 14.0 14.3 0.82", "O 158 (InGa2) 3.66 3.73 3.65 3.32 3.85 0.24", "Zn 50 (5 O) 3.69 -30.7 -27.3 -27.8 -28.6 0.33", "Zn 57 (5 O, was 4 O) 3.78 27.7 -21.1 -21.6 -22.0 0.67", "In 13 (5 O) 3.95 -319 -326 -323 -350 0.47"]}, "run_times": ["r²SCAN ground state, with core levels and field gradients, in VASP, 2 runs (168 atoms): 542 to 1,088 s each on 16 vCPUs (AMD EPYC, Intel Xeon).", "LAK ground state, with core levels and field gradients, in VASP (168 atoms): 959 s on 16 vCPUs (AMD EPYC).", "HSE06 ground state, with core levels and field gradients, in VASP (168 atoms): 3,963 s on 16 vCPUs (AMD EPYC)."]}